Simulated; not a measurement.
{"formula": "Nb3W(PO4)6", "space_group": "R3", "property": "electric field gradients and quadrupole couplings", "method": {"name": "r²SCAN+U (U = 3 eV on W)", "program": "dft", "known_error": "In our tests on 74 crystals, none a known magnet or with a U, 83 quadrupole couplings lay typically 10% from the measured ones, but small ones can be far off, and in four salts with nearly degenerate d orbitals Fe's Mössbauer splittings were mostly 1.6 to 3 times too large."}, "notes": ["The gradients are for atoms at rest. Vzz is the tensor's principal value of largest size. A coupling is the size of eQVzz/h, for the isotope's tabulated quadrupole moment Q (Stone, IAEA, INDC(NDS)-0833, 2021). A site's number counts its element's sites in the structure's order.", "Spin–orbit coupling is left out, which can move the gradients at and beside W. In our tests it moved some heavy elements' by next to nothing, and Bi's in Bi₂Se₃ by over half.", "We haven't compared a gradient at W with measurement, so the known error doesn't cover it.", "The gradients are those of the magnetic state, whose order, uneven filling of the orbitals or slight distortion can give a site a gradient or an asymmetry that the structure's symmetry forbids. Where it makes a site's atoms differ, the largest is given. An NQR line leaves out the hyperfine field of that order, which would split it.", "The remaining notes are on the crystal's structure and ground state.", "The gap in r²SCAN+U may be too narrow, but a U on Mo or W can also open a gap in a crystal that is really a metal.", "The magnetic orders were compared without spin–orbit coupling, which is strong on W, and can change which is lowest.", "r²SCAN+U can choose the wrong magnetic order, or give one to a crystal that really has none."], "caution": "The crystal's structure or ground state is in some doubt; see the notes after the results.", "values": {"sites": {"Nb1": {"Vzz_1e21_V_per_m2": 2.15, "asymmetry": 0.0, "Vzz_axis": "along c", "isotope": "93Nb", "quadrupole_coupling_size_MHz": 16.6, "highest_NQR_line_MHz": 2.77}, "Nb2": {"Vzz_1e21_V_per_m2": 2.44, "asymmetry": 0.0, "Vzz_axis": "along c", "isotope": "93Nb", "quadrupole_coupling_size_MHz": 18.9, "highest_NQR_line_MHz": 3.15}, "Nb3": {"Vzz_1e21_V_per_m2": 0.061, "asymmetry": 0.0, "Vzz_axis": "along c", "isotope": "93Nb", "quadrupole_coupling_size_MHz": 0.474, "highest_NQR_line_MHz": 0.079}, "W": {"Vzz_1e21_V_per_m2": 1.58, "asymmetry": 0.0}, "P1": {"Vzz_1e21_V_per_m2": -3.17, "asymmetry": 0.36}, "P2": {"Vzz_1e21_V_per_m2": -2.65, "asymmetry": 0.37}, "O1": {"Vzz_1e21_V_per_m2": 9.33, "asymmetry": 0.06, "isotope": "17O", "quadrupole_coupling_size_MHz": 5.78, "highest_NQR_line_MHz": 1.73}, "O2": {"Vzz_1e21_V_per_m2": 9.81, "asymmetry": 0.02, "isotope": "17O", "quadrupole_coupling_size_MHz": 6.08, "highest_NQR_line_MHz": 1.82}, "O3": {"Vzz_1e21_V_per_m2": 9.76, "asymmetry": 0.1, "isotope": "17O", "quadrupole_coupling_size_MHz": 6.04, "highest_NQR_line_MHz": 1.81}, "O4": {"Vzz_1e21_V_per_m2": 9.91, "asymmetry": 0.11, "isotope": "17O", "quadrupole_coupling_size_MHz": 6.14, "highest_NQR_line_MHz": 1.84}, "O5": {"Vzz_1e21_V_per_m2": 9.78, "asymmetry": 0.11, "isotope": "17O", "quadrupole_coupling_size_MHz": 6.05, "highest_NQR_line_MHz": 1.81}, "O6": {"Vzz_1e21_V_per_m2": 9.67, "asymmetry": 0.11, "isotope": "17O", "quadrupole_coupling_size_MHz": 5.98, "highest_NQR_line_MHz": 1.79}, "O7": {"Vzz_1e21_V_per_m2": 9.45, "asymmetry": 0.07, "isotope": "17O", "quadrupole_coupling_size_MHz": 5.85, "highest_NQR_line_MHz": 1.75}, "O8": {"Vzz_1e21_V_per_m2": 9.31, "asymmetry": 0.07, "isotope": "17O", "quadrupole_coupling_size_MHz": 5.76, "highest_NQR_line_MHz": 1.73}}}, "structure": {"cell": {"a": 8.7, "c": 22.316}, "sites": [["Nb", "3a", 0, 0, 0], ["Nb", "3a", 0, 0, 0.2163], ["Nb", "3a", 0, 0, 0.4987], ["W", "3a", 0, 0, 0.7154], ["P", "9b", 0.0042, 0.7209, 0.1075], ["P", "9b", 0.0515, 0.3829, 0.2754], ["O", "9b", -0.0011, 0.1879, 0.2634], ["O", "9b", 0.0205, 0.1943, 0.5519], ["O", "9b", 0.0485, 0.8456, 0.053], ["O", "9b", 0.056, 0.836, 0.7689], ["O", "9b", 0.1706, 0.446, 0.3289], ["O", "9b", 0.1504, 0.6621, 0.8307], ["O", "9b", 0.175, 0.4578, 0.6187], ["O", "9b", 0.1615, 0.6866, 0.1153]], "relaxed_in": "r²SCAN+U (U = 3 eV on W)", "starting_structure": "a calculated one from the Materials Project"}, "ground_state": {"method": "r²SCAN+U", "program": "dft", "energy_above_hull_meV_per_atom": 0, "magnetic_order": "ferromagnetic", "kind_of_order_is_decided_in_this_method": false}, "notes_on_the_results": {"notes": ["By Löwdin's projections, Nb1's d orbitals hold 2.88 electrons, and dxy + dx²−y² − (dxz + dyz)/2 − dz² is +0.02, with z along the axis of Vzz; Nb2's d orbitals hold 2.90 electrons, and dxy + dx²−y² − (dxz + dyz)/2 − dz² is +0.02, with z along the axis of Vzz; Nb3's d orbitals hold 2.89 electrons, and dxy + dx²−y² − (dxz + dyz)/2 − dz² is +0.02, with z along the axis of Vzz. These counts move charge from anions to cations, so they compare only between sites with like neighbours, and to about 0.03 electron. A positive imbalance makes Vzz more positive, but uneven p orbitals, which aren't counted, often outweigh it.", "The remaining notes are on the crystal's structure and ground state.", "The magnetic order is undecided, since the lowest states are too close to rank with confidence. The spins lie 8.7 Å or more apart and hardly couple, so they would be paramagnetic at all but the lowest temperatures."]}, "run_times": {"this_property": ["r²SCAN+U single point with electric field gradients (34 atoms, 98 k-points, spin-polarised): 43 s on 16 vCPUs (AMD EPYC).", "r²SCAN+U single point (34 atoms, 98 k-points, spin-polarised): 65 s on 16 vCPUs (AMD EPYC).", "Together these used 29 vCPU-minutes."]}}